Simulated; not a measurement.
{"material": "amorphous Ca₀.₉Ta₀.₁O₁.₁₅ on GaN", "family": "amorphous insulators on GaN and silicon carbide", "design": {"channel": "GaN", "host": "Ca", "guest": "Ta", "share": 0.1, "nitrogen": 0}, "what": "band alignment of amorphous Ca₀.₉Ta₀.₁O₁.₁₅ on GaN(0001)", "method": "The line-up is the mean of 10 stacks in r²SCAN, and the insulator's edges are the median of 6 vibrating cells in dielectric-dependent PBE0. All were quenched with the learned potential PET-MAD. The channel's edges are HSE06's, with spin–orbit coupling. The code is our DFT code, but for the channel's lattice and spin–orbit shift and the permittivity, which are VASP's. The interfaces are abrupt, with no interlayer. A stack has a gap if r²SCAN gives it over 0.3 eV at its one k-point. The others are averaged in, and the barriers are unsound if they are the majority. The optical permittivity is from r²SCAN in VASP.", "check_against_measurements": {"summary": "Barriers for holes were compared with 18 photoemission values from three groups, mostly of simple oxides on GaN. A change of insulator within one group's values was 0.63 eV off, against 1.03 eV for predicting no change, but among the metal oxides alone it was hardly better than predicting no change. Barriers for electrons failed the same check (1.6 eV off, no better than no change), and oxynitrides, the interface's own dipole and the other properties are unchecked.", "properties": {"barrier for holes": {"bar": "missed, with an error in a change of 0.63 eV, where 0.5 was allowed and predicting no change gives 1.03", "least_change_taken_as_resolved": "0.65 eV"}}, "failed": {"barrier for electrons": "an error in a change of 1.63 eV, against a bar of 0.50 and 1.60 for predicting no change"}}, "known_limit": "Against 12 measured cases on GaN and SiC, ten of this method's conduction edges were within about 0.8 eV, as often high as low. MgO's was about 3 eV too low, and that of an oxide of Al and Ti 1.5 eV too high. So a change in the barrier for electrons between insulators was no better than predicting none.", "caveats": ["By our own rule, a cell is partly crystallised if its cations' strongest Bragg peak is over half a perfect crystal's. Glassy ones have 0.15 to 0.4 of it, and some lie between.", "The hybrid's gaps of these glasses can miss those of real films by about 2 eV either way. Silica's is 9.9 eV against a measured 8.9 (Afanas'ev and Stesmans, 2000), and MgO's barriers on GaN are 2.3 eV for holes and 0.1 for electrons, against a measured 1.2 and 2.8 (Supardan and colleagues, 2019)."], "percent_of_stacks_with_a_gap": 100.0, "channel_gap_ev": 3.154, "values": {"electron_barrier_ev": 1.524, "hole_barrier_ev": 0.526, "insulator_gap_ev": 5.204}, "standard_errors_of_sampling": {"electron_barrier_ev": 0.181, "hole_barrier_ev": 0.128, "insulator_gap_ev": 0.137}, "partly_crystallised_but_counted_with_the_rest": {"stacks": "2 of 10", "cells_of_the_glass": "0 of 6"}, "definitions": "The barrier for holes is the channel's valence edge less the insulator's, and that for electrons is the insulator's conduction edge less the channel's. By our own rule, the glass's valence edge passes over one filled level for every 20 anions, which in oxides usually puts it 0.2 to 0.7 eV under the highest, and with nitrogen can put it further. Its conduction edge passes over up to as many empty levels that are spread over fewer than ten atoms.", "run_times": ["r²SCAN and HSE06 on the channel's crystal in our DFT code (4 atoms): 11 s on 16 vCPUs (Intel Xeon).", "melt, quench and vibrations of the glass with PET-MAD, 6 runs (121 atoms): 1,080 to 2,805 s each on 4 vCPUs (AMD EPYC, Intel Xeon).", "r²SCAN relaxation of the glass in our DFT code, 6 runs (121 atoms): 363 to 1,570 s each on 16 vCPUs (Intel Xeon).", "levels of the glass in our DFT code, once with HSE06 and twice with dielectric-dependent PBE0, 6 runs (121 atoms): 495 to 1,186 s each on 16 vCPUs (Intel Xeon).", "melt and quench of the insulator on the channel with PET-MAD, 10 runs (298 atoms): 1,281 to 9,546 s each on 16 vCPUs (AMD EPYC).", "r²SCAN relaxation of the stack in our DFT code, 10 runs (388 atoms): 786 to 1,795 s each on 16 vCPUs (Intel Xeon)."]}